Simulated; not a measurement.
{"formula": "TlSbO3", "space_group": "P6_322", "property": "electric field gradients and quadrupole couplings", "method": {"name": "r²SCAN+rVV10", "program": "dft", "known_error": "In our tests on 74 crystals, 83 quadrupole couplings of various elements lay typically 10% from the measured ones, and within 25% four times in five, though small ones can be far off."}, "notes": ["The gradients are for atoms at rest. Vzz is the tensor's principal value of largest size. A coupling is the size of eQVzz/h, for the isotope's tabulated quadrupole moment Q (Stone, IAEA, INDC(NDS)-0833, 2021). A site's number counts its element's sites in the structure's order.", "Spin–orbit coupling is left out, which can move the gradients at and beside Tl and Sb. In our tests it moved some heavy elements' by next to nothing, and Bi's in Bi₂Se₃ by over half.", "We haven't compared a gradient at Tl with measurement, so the known error doesn't cover it.", "The remaining notes are on the crystal's structure and ground state.", "The gap in r²SCAN+rVV10 is typically 20 to 30% too narrow, by our tests."], "caution": "The crystal's structure or ground state is in some doubt; see the notes after the results.", "structure": {"cell": {"a": 5.323, "c": 14.025}, "sites": [["Tl", "4f", "1/3", "2/3", -0.0625], ["Sb", "2b", 0, 0, 0.25], ["Sb", "2c", "1/3", "2/3", 0.25], ["O", "12i", 0.0478, 0.3333, 0.171]], "relaxed_in": "r²SCAN+rVV10", "starting_structure": "a calculated one from the Materials Project"}, "values": {"sites": {"Tl": {"Vzz_1e21_V_per_m2": -11.3, "asymmetry": 0.0}, "Sb1": {"Vzz_1e21_V_per_m2": 4.29, "asymmetry": 0.0, "Vzz_axis": "along c", "isotope": "121Sb", "quadrupole_coupling_size_MHz": 56.3, "highest_NQR_line_MHz": 16.9}, "Sb2": {"Vzz_1e21_V_per_m2": 4.03, "asymmetry": 0.0, "Vzz_axis": "along c", "isotope": "121Sb", "quadrupole_coupling_size_MHz": 52.9, "highest_NQR_line_MHz": 15.9}, "O": {"Vzz_1e21_V_per_m2": -8.94, "asymmetry": 0.77, "isotope": "17O", "quadrupole_coupling_size_MHz": 5.53, "highest_NQR_line_MHz": 1.52}}}, "ground_state": {"method": "r²SCAN+rVV10", "program": "dft", "energy_above_hull_meV_per_atom": 0, "magnetic_order": "none"}, "notes_on_the_results": {"notes": ["By Löwdin's projections, Sb1's p orbital along the axis of Vzz holds 0.58 electrons, and the two across it 0.59 each on average; Sb2's p orbital along the axis of Vzz holds 0.58 electrons, and the two across it 0.59 each on average. These counts move charge from anions to cations, so they compare only between sites with like neighbours, and to about 0.03 electron. In our tests an imbalance of under 0.2 electron followed the gradient poorly.", "The remaining notes are on the crystal's structure and ground state.", "The crystal's relaxation moved far from the starting structure."]}, "run_times": {"this_property": ["r²SCAN+rVV10 single point with electric field gradients (20 atoms, 147 k-points): 27 s on 4 vCPUs (AMD EPYC).", "r²SCAN+rVV10 single point (20 atoms, 147 k-points): 31 s on 4 vCPUs (AMD EPYC).", "Together these used 3.9 vCPU-minutes."]}}